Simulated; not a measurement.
{"formula": "CsIO3", "space_group": "R3m", "property": "relaxed structure and ground state", "method": {"name": "PBE0", "program": "dft", "in_general": "The crystal is relaxed with density functional theory in a plane-wave PAW code, using PBE0, a hybrid functional with a quarter of exact exchange, with spin. DFT starts from a learned potential's guess (PET-MAD or PET-OMat) where that lies near the starting structure, and from the starting structure too where the guess goes far. A few collinear magnetic orders are tried wherever a moment survives, and the relaxation keeps the starting symmetry unless such an order lowers it. All this is at 0 K, for perfectly ordered crystals, without zero-point energy, spin–orbit coupling, a Hubbard U or long-range dispersion forces. Here r²SCAN relaxes each crystal first and searches its magnetic orders. PBE0 then relaxes it again on a coarser k-mesh, and its energy is corrected to the usual mesh by the change that r²SCAN shows between the two. In HSE06, where we tested it, that leaves an error of about 2 meV per atom in an insulator, and up to 20 in a metal. Where both functionals give a crystal no moments and a gap of over 0.15 eV, and r²SCAN shows that the coarser mesh displaces its structure, that is corrected in the same way."}, "values": {"volume_Å3_per_atom": 21.23, "density_g_per_cm3": 4.82, "formation_energy_eV_per_atom": -0.878, "band_gap_eV": 5.27, "least_direct_gap_eV": 5.27, "magnetic_order": "none"}, "structure": {"cell": {"a": 6.69, "c": 8.215}, "sites": [["Cs", "3a", 0, 0, 0], ["I", "3a", 0, 0, 0.484], ["O", "9b", 0.138, 0.862, 0.3835]], "relaxed_in": "PBE0", "starting_structure": "a calculated one from the Open Quantum Materials Database", "before_relaxation": {"space_group": "R3m", "cell": {"a": 6.53, "c": 8.004}, "sites": [["Cs", "3a", 0, 0, 0], ["I", "3a", 0, 0, 0.4803], ["O", "9b", 0.1435, 0.8565, 0.373]]}}, "notes_on_the_results": {"notes": ["Relaxed CsIO₃: space group R3m, 5 atoms in the primitive cell, 21.23 Å³ per atom, 4.82 g/cm³", "Neighbours: Cs has 12 O (3 at 3.25, 6 at 3.39 and 3 at 3.53 Å) [distorted CsO₁₂ cuboctahedron]. I has 3 O at 1.80 Å [IO₃ trigonal pyramid]. O has 1 I at 1.80 Å and 4 Cs (1 at 3.25, 2 at 3.39 and 1 at 3.53 Å).", "Formation energy: −0.878 eV per atom, from bcc Cs (space group Im-3m), solid I₂ (space group Cmce) and O₂ molecules.", "Magnetism: no moments.", "r²SCAN had relaxed the crystal to 20.63 Å³ per atom.", "Band gap (PBE0): 5.27 eV, direct, at the zone-boundary point k = (0, 0, 1.5). On this structure r²SCAN's gap is 3.72 eV, and direct. Here k is in the reciprocal axes of the conventional cell."]}, "run_times": {"this_calculation": ["r²SCAN single point, 4 runs (5 atoms): from 6 s (108 k-points, spin-polarised) to 11 s (500 k-points) on 4 vCPUs, summing to 33 s.", "r²SCAN relaxation (5 atoms, 108 k-points, 5 steps): 7 s on 4 vCPUs (AMD EPYC).", "PBE0 relaxation (5 atoms, 32 k-points, 6 steps): 11 s on 16 vCPUs (AMD EPYC).", "r²SCAN single point with band energies, 2 runs (5 atoms, 108 k-points): 9 s (bands at 69 k-points) and 9 s (bands at 17 k-points) on 4 vCPUs (Intel Xeon).", "PBE0 single point (5 atoms, 54 k-points): 14 s on 16 vCPUs (AMD EPYC).", "Together these used 11 vCPU-minutes."]}}